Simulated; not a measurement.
{"material": "CoSn₂ on Ge(001)", "family": "metallic compounds on silicon and germanium", "design": {"semiconductor": "Ge", "face": "(001)", "contact": "CoSn2"}, "name": "CoSn₂ on Ge(001)", "semiconductor": "Ge", "semiconductor_face": "(001)", "contact": "CoSn2", "contact_structure": "relaxed from COD 1524261", "contact_space_group": "I4/mcm", "spin": "none, so any magnetic order is left out", "terminating_element": null, "segregated_element": null, "method": "Periodic cells of alternating semiconductor and contact, each with two interfaces and its own orientation of the contact, which takes the strain. The learned potential PET-MAD chose each cell's endings and arrangement. Our DFT code then relaxed all but the semiconductor's middle in r²SCAN (PAW, 480 eV). A barrier joins r²SCAN's Fermi level to the bulk's HSE06 band edges through the electrostatic potential in that middle, with spin–orbit coupling in the valence edge. It and the interface energy are means of the cell's two interfaces. The interface energy is against the bulk semiconductor and the strained contact, whose strain energy is the learned potential's, at the chemical potentials given, which are in the middle of any range that is left free, and against the pure element for any added atoms. That with no reservoir has each cell at the potentials that favour it least, of those that the two crystals allow. A relaxation has settled once its forces are under 0.12 eV/Å and the next step promises under 0.03 eV, or once they are under 0.35 eV/Å and two steps have gained under 0.03 eV.", "check_against_measurements": {"summary": "This method failed its comparison with measurements on such contacts. Against published barriers of 12 compound contacts on Si and Ge, half of them sputtered nitrides and most with one reading, it was 0.30 eV off (root mean square). The difference between two contacts was 0.36 eV off, which is worse than the 0.26 eV of predicting none, and had the right sign in only 7 of 18 pairs that differ by 0.2 eV or more. Three of the nitrides, including the worst miss, had an amorphous layer at the interface, which the calculation lacks, but it fails without them too. SiGe and interface energies are unchecked. So these values are this method's, and aren't known to be a real contact's.", "properties": {}}, "known_limit": "In the comparison with measurements, six of the seven contacts on Ge whose electron barriers were calculated under 0.35 eV measure 0.49 to 0.60 eV. So a low calculated electron barrier on Ge, or a high one for holes, is probably not a real contact's.", "notes": ["every interface is clean and at 0 K; the search lets the outer 3 to 4 Å of each crystal mix, which for a reactive metal can take up most or all of the contact, as that may be only 11 Å thick", "the search is short and can miss the lowest arrangement, and the barriers have no image lowering or band bending", "the k-mesh is shifted to leave out the zone's centre, so states at a band's very edge aren't sampled; a negative barrier means that the Fermi level lies in the band, and its size is rough", "VASP supplied the band edges' small steps from the k-mesh to the true extrema, and the spin–orbit shift"], "caution": "Some of these results are doubtful; see the notes after them.", "electron_barrier_eV": 0.65, "hole_barrier_eV": 0.0, "hse06_band_gap_eV": 0.65, "interface_energy_J_per_m2": 0.72, "interface_energy_with_no_reservoir_J_per_m2": 0.72, "values_are": "means over the cells", "cells_without_a_result": 0, "barrier_standard_error_eV": 0.07, "barrier_standard_error_is": "from the 0.14 eV by which such a contact's cells usually scatter", "chemical_potentials_against_the_elements_eV": {"Ge": 0.0, "Co": 0.03, "Sn": 0.03}, "cells": [{"contact_face": "(001)", "contact_strains_percent": [0.6, 0.5], "area_angstrom2": 80.5, "formula": "Co19Ge89Sn40", "electron_barrier_eV": 0.66, "hole_barrier_eV": -0.01, "interface_energy_J_per_m2": 0.67, "rough_electron_barriers_at_the_semiconductors_upper_and_lower_faces_from_the_field_in_its_middle_eV": [0.73, 0.59], "k_mesh": [4, 4, 1], "largest_force_eV_per_angstrom": 0.048, "relaxation_settled": true, "thickest_mixed_layer_angstrom": 0.0, "contact_atoms": 59, "contact_atoms_over_3.6_angstrom_from_the_semiconductors": 40, "structure_from_the_learned_potential": {"lattice_angstrom": [[4.013, 8.027, 0.0], [-8.027, 4.013, 0.0], [-0.357, 3.551, 39.662]], "species": ["Sn", "Sn", "Sn", "Sn", "Sn", "Sn", "Sn", "Sn", "Co", "Co", "Co", "Co", "Sn", "Sn", "Sn", "Sn", "Sn", "Sn", "Sn", "Sn", "Ge", "Ge", "Ge", "Ge", "Ge", "Ge", "Ge", "Ge", "Ge", "Ge", "Ge", "Ge", "Ge", "Ge", "Ge", "Ge", "Ge", "Ge", "Ge", "Ge", "Ge", "Ge", "Ge", "Ge", "Ge", "Ge", "Ge", "Ge", "Ge", "Ge", "Ge", "Ge", "Ge", "Ge", "Ge", "Ge", "Ge", "Ge", "Ge", "Ge", "Ge", "Ge", "Ge", "Ge", "Ge", "Ge", "Ge", "Ge", "Ge", "Ge", "Ge", "Ge", "Ge", "Ge", "Ge", "Ge", "Ge", "Ge", "Ge", "Ge", "Ge", "Ge", "Ge", "Ge", "Ge", "Ge", "Ge", "Ge", "Ge", "Ge", "Ge", "Ge", "Ge", "Ge", "Ge", "Ge", "Ge", "Ge", "Ge", "Ge", "Ge", "Ge", "Ge", "Ge", "Ge", "Ge", "Ge", "Ge", "Ge", "Co", "Co", "Co", "Sn", "Sn", "Sn", "Sn", "Sn", "Sn", "Sn", "Sn", "Co", "Co", "Co", "Co", "Sn", "Sn", "Sn", "Sn", "Sn", "Sn", "Sn", "Sn", "Co", "Co", "Co", "Co", "Sn", "Sn", "Sn", "Sn", "Sn", "Sn", "Sn", "Sn", "Co", "Co", "Co", "Co"], "cartesian_positions_angstrom": [[2.874, 6.151, -18.121], [-1.772, 10.13, -18.116], [-1.804, 6.769, -18.087], [-3.129, 4.149, -18.026], [-5.182, 6.816, -18.065], [0.171, 0.734, -18.013], [0.218, 4.094, -17.973], [0.825, 8.808, -17.926], [-3.459, 8.476, -16.848], [-5.486, 4.458, -16.804], [0.489, 6.445, -16.716], [-1.518, 2.415, -16.52], [2.602, 5.465, -15.282], [-2.493, 10.475, -15.282], [0.704, 1.572, -15.195], [-4.28, 6.49, -15.21], [-1.441, 7.532, -15.165], [-3.604, 3.427, -15.122], [-0.614, 4.522, -15.098], [1.761, 8.325, -15.033], [0.028, 8.086, -12.902], [-7.162, 4.033, -12.848], [-4.872, 7.99, -12.84], [0.608, 4.019, -12.693], [-4.589, 4.004, -12.626], [-4.003, 10.029, -11.546], [0.106, 6.083, -11.432], [0.1, 1.97, -11.386], [-0.071, 10.004, -11.359], [-4.1, 6.067, -11.362], [-1.984, 6.038, -10.06], [-1.984, 2.011, -10.034], [2.082, 6.13, -9.975], [-2.077, 9.938, -9.955], [-6.019, 6.026, -9.836], [-1.995, 4.03, -8.605], [2.033, 8.09, -8.519], [2.025, 4.088, -8.527], [-2.019, 7.969, -8.52], [-6.036, 3.956, -8.519], [-3.998, 3.994, -7.137], [-0.003, 4.046, -7.131], [0.005, 8.031, -7.116], [-4.015, 8.02, -7.086], [4.02, 8.036, -7.078], [0.004, 10.032, -5.686], [-4.017, 6.0, -5.687], [-4.012, 10.033, -5.671], [0.004, 2.034, -5.686], [-0.001, 6.032, -5.682], [2.007, 6.02, -4.257], [-2.007, 2.007, -4.257], [-2.007, 6.02, -4.257], [-2.007, 10.033, -4.257], [-6.02, 6.02, -4.257], [2.007, 8.027, -2.838], [-2.007, 4.013, -2.838], [-2.007, 8.027, -2.838], [-6.02, 4.013, -2.838], [-6.02, 8.027, -2.838], [-4.013, 8.027, -1.419], [0.0, 0.0, -1.419], [0.0, 4.013, -1.419], [0.0, 8.027, -1.419], [-4.013, 4.013, -1.419], [-4.013, 10.033, 0.0], [0.0, 2.007, 0.0], [0.0, 6.02, 0.0], [0.0, 10.033, 0.0], [-4.013, 6.02, 0.0], [-2.007, 6.02, 1.419], [-2.007, 10.033, 1.419], [-6.02, 6.02, 1.419], [2.007, 6.02, 1.419], [-2.007, 2.007, 1.419], [-2.007, 8.027, 2.838], [-6.02, 4.013, 2.838], [-6.02, 8.027, 2.838], [2.007, 8.027, 2.838], [-2.007, 4.013, 2.838], [0.0, 4.013, 4.257], [0.0, 8.027, 4.257], [-4.013, 4.013, 4.257], [-4.013, 8.027, 4.257], [0.0, 0.0, 4.257], [-0.026, 6.027, 5.703], [-0.011, 10.032, 5.661], [-3.981, 6.025, 5.691], [-4.044, 10.036, 5.704], [0.029, 1.992, 5.666], [-1.998, 2.01, 7.035], [-5.988, 5.915, 7.099], [-2.011, 10.058, 7.102], [1.961, 6.005, 7.15], [-2.012, 6.1, 7.182], [-6.044, 7.904, 8.48], [-2.083, 3.997, 8.465], [1.993, 8.088, 8.526], [-1.96, 8.161, 8.642], [-5.926, 3.953, 8.63], [-0.081, 3.856, 9.842], [-4.094, 8.1, 9.952], [-4.002, 11.972, 9.975], [0.101, 8.409, 10.132], [-3.925, 3.716, 10.159], [-0.054, 6.033, 10.985], [-3.29, 6.012, 11.013], [2.849, 6.055, 11.158], [-1.1, 1.945, 11.235], [-3.522, 2.017, 11.85], [-7.98, 4.064, 12.321], [-1.718, 6.094, 12.641], [-5.461, 3.666, 12.934], [-1.351, 8.545, 13.089], [-2.174, 3.712, 13.374], [1.81, 8.329, 13.49], [0.589, 2.285, 13.552], [-4.073, 9.718, 13.584], [-4.141, 6.381, 13.624], [0.552, 5.656, 13.712], [-3.819, 2.04, 14.708], [-5.818, 8.0, 14.854], [-7.913, 4.016, 14.968], [-1.855, 5.938, 15.1], [-6.166, 5.644, 16.223], [-0.208, 7.721, 16.11], [2.499, 6.354, 16.242], [-3.525, 4.305, 16.166], [-0.171, 4.308, 16.313], [-2.119, 10.39, 16.019], [-3.465, 7.7, 16.276], [-1.509, 1.684, 16.144], [-7.842, 3.991, 17.585], [-1.834, 5.998, 17.704], [-5.833, 8.004, 17.539], [-3.828, 1.986, 17.481], [-4.157, 9.672, 18.905], [-2.199, 3.675, 18.952], [0.499, 2.326, 18.897], [-1.473, 8.336, 18.928], [1.838, 8.348, 18.866], [-4.169, 6.326, 18.948], [-5.51, 3.631, 18.861], [0.506, 5.676, 18.96], [-5.844, 8.005, 20.206], [-3.835, 1.986, 20.219], [-7.854, 3.987, 20.206], [-1.832, 5.998, 20.389]]}, "structure_relaxed_in_r2scan": {"lattice_angstrom": [[4.013, 8.027, 0.0], [-8.027, 4.013, 0.0], [-0.363, 3.557, 39.678]], "species": ["Sn", "Sn", "Sn", "Sn", "Sn", "Sn", "Sn", "Sn", "Co", "Co", "Co", "Co", "Sn", "Sn", "Sn", "Sn", "Sn", "Sn", "Sn", "Sn", "Ge", "Ge", "Ge", "Ge", "Ge", "Ge", "Ge", "Ge", "Ge", "Ge", "Ge", "Ge", "Ge", "Ge", "Ge", "Ge", "Ge", "Ge", "Ge", "Ge", "Ge", "Ge", "Ge", "Ge", "Ge", "Ge", "Ge", "Ge", "Ge", "Ge", "Ge", "Ge", "Ge", "Ge", "Ge", "Ge", "Ge", "Ge", "Ge", "Ge", "Ge", "Ge", "Ge", "Ge", "Ge", "Ge", "Ge", "Ge", "Ge", "Ge", "Ge", "Ge", "Ge", "Ge", "Ge", "Ge", "Ge", "Ge", "Ge", "Ge", "Ge", "Ge", "Ge", "Ge", "Ge", "Ge", "Ge", "Ge", "Ge", "Ge", "Ge", "Ge", "Ge", "Ge", "Ge", "Ge", "Ge", "Ge", "Ge", "Ge", "Ge", "Ge", "Ge", "Ge", "Ge", "Ge", "Ge", "Ge", "Ge", "Co", "Co", "Co", "Sn", "Sn", "Sn", "Sn", "Sn", "Sn", "Sn", "Sn", "Co", "Co", "Co", "Co", "Sn", "Sn", "Sn", "Sn", "Sn", "Sn", "Sn", "Sn", "Co", "Co", "Co", "Co", "Sn", "Sn", "Sn", "Sn", "Sn", "Sn", "Sn", "Sn", "Co", "Co", "Co", "Co"], "cartesian_positions_angstrom": [[2.876, 6.132, -18.104], [-1.77, 10.131, -18.091], [-1.792, 6.769, -18.073], [-3.134, 4.139, -18.018], [-5.167, 6.811, -18.037], [0.193, 0.737, -18.001], [0.211, 4.104, -17.96], [0.845, 8.797, -17.93], [-3.415, 8.457, -16.802], [-5.474, 4.458, -16.805], [0.507, 6.451, -16.722], [-1.514, 2.434, -16.533], [2.618, 5.439, -15.247], [-2.495, 10.5, -15.23], [0.697, 1.568, -15.155], [-4.276, 6.45, -15.182], [-1.425, 7.502, -15.147], [-3.6, 3.424, -15.095], [-0.615, 4.526, -15.06], [1.78, 8.289, -15.044], [0.038, 8.075, -12.906], [-7.143, 4.013, -12.786], [-4.894, 8.006, -12.791], [0.596, 4.009, -12.654], [-4.587, 4.003, -12.592], [-4.016, 10.028, -11.501], [0.079, 6.077, -11.402], [0.09, 1.957, -11.368], [-0.077, 9.988, -11.341], [-4.094, 6.082, -11.354], [-1.998, 6.048, -10.035], [-1.992, 1.99, -10.02], [2.063, 6.128, -9.947], [-2.079, 9.937, -9.934], [-6.02, 6.03, -9.832], [-2.001, 4.024, -8.604], [2.019, 8.082, -8.497], [2.021, 4.082, -8.518], [-2.023, 7.974, -8.497], [-6.038, 3.96, -8.519], [-4.001, 3.998, -7.137], [-0.009, 4.041, -7.131], [-0.002, 8.031, -7.1], [-4.019, 8.023, -7.078], [4.018, 8.036, -7.077], [0.003, 10.038, -5.683], [-4.019, 6.002, -5.686], [-4.013, 10.035, -5.67], [0.004, 2.031, -5.686], [-0.003, 6.026, -5.68], [2.007, 6.02, -4.257], [-2.007, 2.007, -4.257], [-2.007, 6.02, -4.257], [-2.007, 10.033, -4.257], [-6.02, 6.02, -4.257], [2.007, 8.027, -2.838], [-2.007, 4.013, -2.838], [-2.007, 8.027, -2.838], [-6.02, 4.013, -2.838], [-6.02, 8.027, -2.838], [-4.013, 8.027, -1.419], [0.0, 0.0, -1.419], [0.0, 4.013, -1.419], [0.0, 8.027, -1.419], [-4.013, 4.013, -1.419], [-4.013, 10.033, 0.0], [0.0, 2.007, 0.0], [0.0, 6.02, 0.0], [0.0, 10.033, 0.0], [-4.013, 6.02, 0.0], [-2.007, 6.02, 1.419], [-2.007, 10.033, 1.419], [-6.02, 6.02, 1.419], [2.007, 6.02, 1.419], [-2.007, 2.007, 1.419], [-2.007, 8.027, 2.838], [-6.02, 4.013, 2.838], [-6.02, 8.027, 2.838], [2.007, 8.027, 2.838], [-2.007, 4.013, 2.838], [0.0, 4.013, 4.257], [0.0, 8.027, 4.257], [-4.013, 4.013, 4.257], [-4.013, 8.027, 4.257], [0.0, 0.0, 4.257], [-0.026, 6.027, 5.701], [-0.02, 10.029, 5.656], [-3.989, 6.024, 5.686], [-4.044, 10.035, 5.7], [0.025, 1.995, 5.662], [-2.006, 2.004, 7.018], [-5.992, 5.927, 7.091], [-2.017, 10.059, 7.095], [1.962, 6.011, 7.144], [-2.018, 6.097, 7.172], [-6.034, 7.914, 8.474], [-2.08, 3.989, 8.441], [1.978, 8.093, 8.514], [-1.968, 8.156, 8.634], [-5.93, 3.959, 8.615], [-0.075, 3.853, 9.817], [-4.091, 8.101, 9.96], [-4.013, 11.959, 9.957], [0.094, 8.394, 10.11], [-3.926, 3.732, 10.13], [-0.136, 6.032, 10.927], [-3.333, 6.002, 11.021], [2.846, 6.057, 11.134], [-1.068, 1.962, 11.242], [-3.496, 2.026, 11.814], [-7.947, 4.098, 12.323], [-1.716, 6.106, 12.623], [-5.43, 3.652, 12.898], [-1.34, 8.559, 13.04], [-2.18, 3.719, 13.357], [1.83, 8.331, 13.489], [0.666, 2.257, 13.538], [-4.065, 9.752, 13.58], [-4.078, 6.415, 13.664], [0.542, 5.653, 13.663], [-3.808, 2.049, 14.696], [-5.82, 8.005, 14.828], [-7.931, 4.029, 14.978], [-1.849, 5.942, 15.107], [-6.167, 5.641, 16.247], [-0.218, 7.736, 16.097], [2.494, 6.364, 16.251], [-3.528, 4.311, 16.171], [-0.171, 4.312, 16.296], [-2.109, 10.405, 16.006], [-3.45, 7.721, 16.29], [-1.511, 1.7, 16.153], [-7.839, 3.993, 17.606], [-1.84, 5.992, 17.711], [-5.829, 8.007, 17.553], [-3.822, 1.996, 17.474], [-4.161, 9.673, 18.918], [-2.214, 3.676, 18.951], [0.501, 2.332, 18.918], [-1.452, 8.325, 18.916], [1.842, 8.358, 18.862], [-4.172, 6.327, 18.957], [-5.516, 3.621, 18.87], [0.504, 5.668, 18.956], [-5.845, 8.013, 20.22], [-3.845, 1.986, 20.224], [-7.868, 3.985, 20.243], [-1.828, 6.0, 20.386]]}}, {"contact_face": "(101)", "contact_strains_percent": [-3.6, -4.6], "area_angstrom2": 96.6, "formula": "Co27Ge108Sn48", "electron_barrier_eV": 0.75, "hole_barrier_eV": -0.09, "interface_energy_J_per_m2": 0.65, "k_mesh": [4, 2, 1], "largest_force_eV_per_angstrom": 0.077, "relaxation_settled": true, "thickest_mixed_layer_angstrom": 0.5, "contact_atoms": 75, "contact_atoms_over_3.6_angstrom_from_the_semiconductors": 47, "structure_from_the_learned_potential": {"lattice_angstrom": [[8.027, 0.0, 0.0], [0.0, 12.04, 0.0], [-1.227, 3.952, 39.241]], "species": ["Sn", "Sn", "Sn", "Sn", "Co", "Co", "Co", "Co", "Sn", "Sn", "Sn", "Sn", "Sn", "Co", "Sn", "Sn", "Co", "Co", "Sn", "Co", "Sn", "Sn", "Sn", "Sn", "Co", "Ge", "Ge", "Ge", "Co", "Ge", "Ge", "Ge", "Ge", "Ge", "Ge", "Ge", "Ge", "Ge", "Ge", "Ge", "Ge", "Ge", "Ge", "Ge", "Ge", "Ge", "Ge", "Ge", "Ge", "Ge", "Ge", "Ge", "Ge", "Ge", "Ge", "Ge", "Ge", "Ge", "Ge", "Ge", "Ge", "Ge", "Ge", "Ge", "Ge", "Ge", "Ge", "Ge", "Ge", "Ge", "Ge", "Ge", "Ge", "Ge", "Ge", "Ge", "Ge", "Ge", "Ge", "Ge", "Ge", "Ge", "Ge", "Ge", "Ge", "Ge", "Ge", "Ge", "Ge", "Ge", "Ge", "Ge", "Ge", "Ge", "Ge", "Ge", "Ge", "Ge", "Ge", "Ge", "Ge", "Ge", "Ge", "Ge", "Ge", "Ge", "Ge", "Ge", "Ge", "Ge", "Ge", "Ge", "Ge", "Ge", "Ge", "Ge", "Ge", "Ge", "Ge", "Ge", "Ge", "Ge", "Ge", "Ge", "Ge", "Ge", "Ge", "Ge", "Ge", "Ge", "Ge", "Ge", "Co", "Ge", "Ge", "Sn", "Sn", "Sn", "Sn", "Co", "Co", "Sn", "Co", "Co", "Sn", "Sn", "Sn", "Sn", "Sn", "Sn", "Sn", "Co", "Co", "Co", "Co", "Sn", "Sn", "Sn", "Sn", "Sn", "Sn", "Sn", "Sn", "Co", "Co", "Co", "Co", "Sn", "Sn", "Sn", "Sn", "Sn", "Sn", "Sn", "Sn", "Co", "Co", "Co", "Co", "Sn", "Sn", "Sn", "Sn"], "cartesian_positions_angstrom": [[0.541, 6.102, -16.155], [4.568, 3.124, -16.083], [0.54, 0.125, -16.041], [4.547, 9.12, -16.049], [6.186, 1.117, -15.857], [2.108, 10.147, -15.781], [6.145, 7.117, -15.806], [2.195, 4.097, -15.781], [3.791, 0.082, -15.423], [7.802, 3.171, -15.427], [3.811, 6.152, -15.391], [7.712, 9.184, -15.319], [2.157, 8.2, -13.917], [7.867, 7.06, -13.883], [6.218, 11.272, -13.776], [2.273, 2.183, -13.713], [3.82, 10.039, -13.702], [7.882, 1.277, -13.711], [6.337, 5.078, -13.684], [3.935, 4.205, -13.666], [5.532, 2.165, -13.302], [1.645, 5.13, -13.326], [1.475, 11.294, -13.189], [5.325, 8.01, -13.079], [3.857, 0.303, -12.832], [7.985, 7.669, -11.721], [4.107, 5.751, -11.676], [7.969, 2.821, -11.6], [7.968, 5.411, -11.605], [4.008, 10.492, -11.375], [0.11, 10.011, -11.166], [3.926, 1.534, -10.965], [1.894, 5.918, -10.245], [6.164, 5.819, -10.169], [6.107, 2.092, -9.918], [1.789, 2.095, -9.924], [6.005, 10.112, -9.918], [2.119, 10.053, -9.787], [6.013, 7.923, -8.691], [2.058, 7.892, -8.621], [2.009, 4.088, -8.54], [6.07, 0.065, -8.489], [1.965, 0.071, -8.469], [5.987, 4.046, -8.472], [8.031, 7.998, -7.208], [4.048, 7.98, -7.167], [4.021, 0.042, -7.1], [8.028, 4.045, -7.106], [3.986, 4.034, -7.084], [8.025, -0.001, -7.023], [4.012, 2.028, -5.666], [4.017, 6.029, -5.67], [4.016, 10.018, -5.721], [0.003, 2.038, -5.668], [-0.003, 6.044, -5.691], [-0.0, 9.982, -5.695], [6.02, 10.033, -4.257], [6.02, 2.007, -4.257], [6.02, 6.02, -4.257], [2.007, 10.033, -4.257], [2.007, 2.007, -4.257], [2.007, 6.02, -4.257], [6.02, 12.04, -2.838], [6.02, 4.013, -2.838], [6.02, 8.027, -2.838], [2.007, 12.04, -2.838], [2.007, 4.013, -2.838], [2.007, 8.027, -2.838], [0.0, 8.027, -1.419], [0.0, 0.0, -1.419], [0.0, 4.013, -1.419], [4.013, 8.027, -1.419], [4.013, 0.0, -1.419], [4.013, 4.013, -1.419], [0.0, 10.033, 0.0], [0.0, 2.007, 0.0], [0.0, 6.02, 0.0], [4.013, 10.033, 0.0], [4.013, 2.007, 0.0], [4.013, 6.02, 0.0], [2.007, 6.02, 1.419], [2.007, 10.033, 1.419], [2.007, 2.007, 1.419], [6.02, 6.02, 1.419], [6.02, 10.033, 1.419], [6.02, 2.007, 1.419], [2.007, 8.027, 2.838], [2.007, 12.04, 2.838], [2.007, 4.013, 2.838], [6.02, 8.027, 2.838], [6.02, 12.04, 2.838], [6.02, 4.013, 2.838], [4.013, 4.013, 4.257], [4.013, 8.027, 4.257], [4.013, 0.0, 4.257], [8.027, 4.013, 4.257], [8.027, 8.027, 4.257], [8.027, 0.0, 4.257], [4.008, 6.012, 5.717], [4.008, 10.023, 5.659], [4.021, 2.029, 5.671], [8.027, 6.014, 5.721], [8.019, 10.018, 5.669], [8.015, 2.022, 5.673], [2.006, 2.038, 7.068], [2.007, 10.01, 7.075], [6.004, 10.007, 7.078], [6.016, 2.067, 7.109], [6.012, 6.002, 7.171], [2.006, 5.976, 7.183], [6.016, 0.007, 8.414], [2.032, 0.014, 8.413], [2.003, 8.034, 8.56], [5.963, 8.033, 8.578], [1.998, 3.945, 8.635], [6.022, 4.018, 8.663], [0.015, 0.076, 9.755], [4.026, 12.009, 9.813], [8.002, 8.092, 9.956], [3.964, 7.996, 10.074], [3.991, 3.86, 10.106], [0.016, 3.953, 10.144], [0.014, 10.186, 11.227], [4.056, 10.108, 11.366], [0.044, 6.135, 11.425], [3.801, 5.928, 11.485], [4.244, 1.751, 11.505], [7.883, 1.801, 11.516], [2.015, 10.926, 12.566], [6.087, 10.928, 12.586], [5.972, 5.771, 12.672], [2.042, 1.452, 12.76], [6.092, 1.223, 12.948], [1.862, 6.358, 13.147], [6.182, 3.412, 13.43], [0.713, 4.152, 14.456], [0.398, 9.935, 14.564], [4.467, 7.08, 14.693], [4.355, 1.02, 14.675], [6.144, 11.109, 14.938], [2.107, 7.938, 15.009], [7.767, 1.063, 15.018], [6.157, 5.11, 15.074], [2.122, 2.079, 15.084], [3.726, 10.016, 15.056], [3.793, 4.008, 15.321], [7.767, 7.03, 15.361], [6.163, 9.099, 16.677], [2.173, 0.002, 16.676], [6.301, 3.019, 16.732], [2.241, 6.025, 16.8], [7.839, 11.064, 17.093], [7.868, 5.074, 17.145], [3.825, 8.069, 17.174], [3.861, 2.047, 17.163], [1.449, 9.078, 17.416], [5.475, 0.058, 17.408], [1.425, 3.047, 17.434], [5.465, 6.066, 17.5], [7.933, 1.039, 18.87], [3.927, 4.047, 18.885], [7.948, 7.083, 18.888], [3.924, 10.098, 18.853], [1.534, 5.059, 19.262], [5.538, 8.076, 19.27], [1.516, 11.086, 19.226], [5.549, 2.051, 19.263], [7.156, 4.057, 19.585], [3.139, 7.074, 19.606], [7.149, 10.08, 19.546], [3.138, 1.042, 19.555], [1.604, 3.036, 21.005], [5.637, 6.061, 21.011], [1.621, 9.086, 21.012], [5.631, 0.043, 21.024], [3.22, 5.044, 21.372], [7.266, 8.067, 21.35], [3.231, 11.091, 21.325], [7.235, 2.045, 21.368], [0.847, 6.052, 21.74], [4.846, 9.073, 21.703], [0.836, 0.051, 21.727], [4.855, 3.041, 21.729]]}, "structure_relaxed_in_r2scan": {"lattice_angstrom": [[8.027, 0.0, 0.0], [0.0, 12.04, 0.0], [-1.235, 3.95, 39.287]], "species": ["Sn", "Sn", "Sn", "Sn", "Co", "Co", "Co", "Co", "Sn", "Sn", "Sn", "Sn", "Sn", "Co", "Sn", "Sn", "Co", "Co", "Sn", "Co", "Sn", "Sn", "Sn", "Sn", "Co", "Ge", "Ge", "Ge", "Co", "Ge", "Ge", "Ge", "Ge", "Ge", "Ge", "Ge", "Ge", "Ge", "Ge", "Ge", "Ge", "Ge", "Ge", "Ge", "Ge", "Ge", "Ge", "Ge", "Ge", "Ge", "Ge", "Ge", "Ge", "Ge", "Ge", "Ge", "Ge", "Ge", "Ge", "Ge", "Ge", "Ge", "Ge", "Ge", "Ge", "Ge", "Ge", "Ge", "Ge", "Ge", "Ge", "Ge", "Ge", "Ge", "Ge", "Ge", "Ge", "Ge", "Ge", "Ge", "Ge", "Ge", "Ge", "Ge", "Ge", "Ge", "Ge", "Ge", "Ge", "Ge", "Ge", "Ge", "Ge", "Ge", "Ge", "Ge", "Ge", "Ge", "Ge", "Ge", "Ge", "Ge", "Ge", "Ge", "Ge", "Ge", "Ge", "Ge", "Ge", "Ge", "Ge", "Ge", "Ge", "Ge", "Ge", "Ge", "Ge", "Ge", "Ge", "Ge", "Ge", "Ge", "Ge", "Ge", "Ge", "Ge", "Ge", "Ge", "Ge", "Ge", "Ge", "Ge", "Co", "Ge", "Ge", "Sn", "Sn", "Sn", "Sn", "Co", "Co", "Sn", "Co", "Co", "Sn", "Sn", "Sn", "Sn", "Sn", "Sn", "Sn", "Co", "Co", "Co", "Co", "Sn", "Sn", "Sn", "Sn", "Sn", "Sn", "Sn", "Sn", "Co", "Co", "Co", "Co", "Sn", "Sn", "Sn", "Sn", "Sn", "Sn", "Sn", "Sn", "Co", "Co", "Co", "Co", "Sn", "Sn", "Sn", "Sn"], "cartesian_positions_angstrom": [[0.55, 6.083, -16.146], [4.561, 3.106, -16.068], [0.537, 0.128, -16.052], [4.544, 9.108, -16.055], [6.183, 1.099, -15.903], [2.094, 10.159, -15.786], [6.144, 7.117, -15.83], [2.2, 4.084, -15.783], [3.801, 0.061, -15.423], [7.78, 3.16, -15.438], [3.817, 6.122, -15.402], [7.7, 9.176, -15.332], [2.158, 8.205, -13.942], [7.872, 7.055, -13.891], [6.204, 11.281, -13.826], [2.243, 2.187, -13.722], [3.827, 10.024, -13.69], [7.869, 1.277, -13.707], [6.36, 5.059, -13.67], [3.939, 4.199, -13.607], [5.532, 2.149, -13.307], [1.638, 5.11, -13.296], [1.452, 11.272, -13.196], [5.304, 7.997, -13.066], [3.813, 0.322, -12.834], [7.985, 7.641, -11.72], [4.09, 5.714, -11.629], [7.95, 2.818, -11.576], [7.952, 5.395, -11.596], [4.027, 10.506, -11.386], [0.194, 9.972, -11.124], [3.91, 1.528, -10.954], [1.871, 5.929, -10.222], [6.167, 5.823, -10.139], [6.098, 2.094, -9.915], [1.761, 2.083, -9.92], [6.025, 10.107, -9.946], [2.184, 10.053, -9.747], [6.018, 7.921, -8.689], [2.068, 7.886, -8.603], [2.0, 4.084, -8.534], [6.067, 0.056, -8.498], [1.972, 0.07, -8.452], [5.986, 4.043, -8.454], [8.034, 8.002, -7.206], [4.057, 7.98, -7.158], [4.027, 0.048, -7.096], [8.026, 4.051, -7.094], [3.979, 4.031, -7.076], [8.021, 0.005, -7.021], [4.013, 2.025, -5.662], [4.02, 6.03, -5.668], [4.016, 10.021, -5.721], [0.002, 2.042, -5.667], [-0.003, 6.048, -5.687], [-0.002, 9.985, -5.697], [6.02, 10.033, -4.257], [6.02, 2.007, -4.257], [6.02, 6.02, -4.257], [2.007, 10.033, -4.257], [2.007, 2.007, -4.257], [2.007, 6.02, -4.257], [6.02, 12.04, -2.838], [6.02, 4.013, -2.838], [6.02, 8.027, -2.838], [2.007, 12.04, -2.838], [2.007, 4.013, -2.838], [2.007, 8.027, -2.838], [0.0, 8.027, -1.419], [0.0, 0.0, -1.419], [0.0, 4.013, -1.419], [4.013, 8.027, -1.419], [4.013, 0.0, -1.419], [4.013, 4.013, -1.419], [0.0, 10.033, 0.0], [0.0, 2.007, 0.0], [0.0, 6.02, 0.0], [4.013, 10.033, 0.0], [4.013, 2.007, 0.0], [4.013, 6.02, 0.0], [2.007, 6.02, 1.419], [2.007, 10.033, 1.419], [2.007, 2.007, 1.419], [6.02, 6.02, 1.419], [6.02, 10.033, 1.419], [6.02, 2.007, 1.419], [2.007, 8.027, 2.838], [2.007, 12.04, 2.838], [2.007, 4.013, 2.838], [6.02, 8.027, 2.838], [6.02, 12.04, 2.838], [6.02, 4.013, 2.838], [4.013, 4.013, 4.257], [4.013, 8.027, 4.257], [4.013, 0.0, 4.257], [8.027, 4.013, 4.257], [8.027, 8.027, 4.257], [8.027, 0.0, 4.257], [4.004, 6.011, 5.71], [4.008, 10.025, 5.657], [4.022, 2.027, 5.67], [8.026, 6.015, 5.717], [8.02, 10.016, 5.668], [8.011, 2.02, 5.671], [2.004, 2.034, 7.056], [2.007, 10.012, 7.068], [6.004, 10.007, 7.074], [6.015, 2.06, 7.113], [6.008, 5.999, 7.159], [2.006, 5.977, 7.174], [6.019, -0.003, 8.422], [2.032, 0.014, 8.404], [2.005, 8.037, 8.537], [5.954, 8.032, 8.559], [1.99, 3.939, 8.614], [6.016, 4.023, 8.654], [0.026, 0.078, 9.767], [4.021, 12.008, 9.81], [7.999, 8.096, 9.918], [3.955, 7.991, 10.053], [3.982, 3.838, 10.08], [0.01, 3.945, 10.124], [-0.008, 10.166, 11.228], [4.059, 10.092, 11.366], [0.037, 6.142, 11.384], [3.769, 5.911, 11.442], [4.256, 1.749, 11.481], [7.88, 1.824, 11.506], [2.007, 10.914, 12.526], [6.077, 10.957, 12.576], [5.945, 5.787, 12.611], [2.049, 1.456, 12.741], [6.091, 1.263, 12.942], [1.846, 6.331, 13.093], [6.114, 3.437, 13.433], [0.722, 4.16, 14.482], [0.366, 9.924, 14.534], [4.473, 7.032, 14.721], [4.347, 1.024, 14.65], [6.144, 11.11, 14.938], [2.137, 7.918, 14.923], [7.768, 1.072, 15.0], [6.18, 5.13, 15.051], [2.118, 2.072, 15.083], [3.753, 9.993, 15.092], [3.798, 3.979, 15.347], [7.786, 7.049, 15.381], [6.199, 9.129, 16.694], [2.169, 0.037, 16.694], [6.318, 3.038, 16.723], [2.262, 6.052, 16.814], [7.863, 11.076, 17.148], [7.883, 5.101, 17.149], [3.852, 8.099, 17.171], [3.868, 2.054, 17.201], [1.471, 9.105, 17.388], [5.488, 0.082, 17.395], [1.425, 3.058, 17.432], [5.474, 6.082, 17.513], [7.94, 1.032, 18.892], [3.932, 4.045, 18.898], [7.964, 7.084, 18.907], [3.942, 10.099, 18.862], [1.54, 5.056, 19.279], [5.535, 8.062, 19.307], [1.52, 11.08, 19.285], [5.554, 2.041, 19.31], [7.161, 4.055, 19.58], [3.137, 7.076, 19.619], [7.154, 10.072, 19.562], [3.142, 1.036, 19.564], [1.606, 3.044, 21.04], [5.638, 6.063, 21.035], [1.623, 9.092, 21.051], [5.644, 0.043, 21.066], [3.211, 5.048, 21.398], [7.258, 8.075, 21.375], [3.234, 11.112, 21.335], [7.246, 2.055, 21.377], [0.831, 6.058, 21.754], [4.834, 9.08, 21.734], [0.831, 0.054, 21.768], [4.847, 3.042, 21.74]]}}, {"contact_face": "(110)", "contact_strains_percent": [4.5, -4.6], "area_angstrom2": 96.6, "formula": "Co28Ge103Sn52", "electron_barrier_eV": 0.55, "hole_barrier_eV": 0.11, "interface_energy_J_per_m2": 0.86, "k_mesh": [6, 2, 1], "largest_force_eV_per_angstrom": 0.042, "relaxation_settled": true, "thickest_mixed_layer_angstrom": 0.6, "contact_atoms": 80, "contact_atoms_over_3.6_angstrom_from_the_semiconductors": 51, "structure_from_the_learned_potential": {"lattice_angstrom": [[4.013, 4.013, 0.0], [-12.04, 12.04, 0.0], [2.649, -6.471, 39.794]], "species": ["Sn", "Sn", "Sn", "Sn", "Sn", "Sn", "Sn", "Sn", "Sn", "Sn", "Sn", "Sn", "Co", "Co", "Co", "Co", "Co", "Co", "Ge", "Sn", "Sn", "Co", "Sn", "Ge", "Ge", "Ge", "Ge", "Ge", "Ge", "Ge", "Ge", "Ge", "Ge", "Ge", "Ge", "Ge", "Ge", "Ge", "Ge", "Ge", "Ge", "Ge", "Ge", "Ge", "Ge", "Ge", "Ge", "Ge", "Ge", "Ge", "Ge", "Ge", "Ge", "Ge", "Ge", "Ge", "Ge", "Ge", "Ge", "Ge", "Ge", "Ge", "Ge", "Ge", "Ge", "Ge", "Ge", "Ge", "Ge", "Ge", "Ge", "Ge", "Ge", "Ge", "Ge", "Ge", "Ge", "Ge", "Ge", "Ge", "Ge", "Ge", "Ge", "Ge", "Ge", "Ge", "Ge", "Ge", "Ge", "Ge", "Ge", "Ge", "Ge", "Ge", "Ge", "Ge", "Ge", "Ge", "Ge", "Ge", "Ge", "Ge", "Ge", "Ge", "Ge", "Ge", "Ge", "Ge", "Ge", "Ge", "Ge", "Ge", "Ge", "Ge", "Ge", "Ge", "Ge", "Ge", "Ge", "Ge", "Ge", "Ge", "Ge", "Ge", "Ge", "Sn", "Co", "Co", "Co", "Co", "Sn", "Co", "Sn", "Sn", "Sn", "Sn", "Sn", "Sn", "Sn", "Sn", "Sn", "Sn", "Sn", "Sn", "Sn", "Sn", "Sn", "Co", "Co", "Co", "Co", "Co", "Co", "Co", "Co", "Sn", "Sn", "Sn", "Sn", "Sn", "Sn", "Sn", "Sn", "Sn", "Sn", "Sn", "Sn", "Sn", "Sn", "Sn", "Sn", "Co", "Co", "Co", "Co", "Co", "Co", "Co", "Co", "Sn", "Sn", "Sn", "Sn"], "cartesian_positions_angstrom": [[0.281, 5.671, -15.801], [-5.902, 11.679, -15.824], [-10.922, 12.735, -15.824], [-8.808, 10.632, -15.802], [-3.91, 9.571, -15.759], [2.302, 3.575, -15.8], [-4.896, 6.548, -15.623], [-2.74, 4.626, -15.638], [-6.676, 8.83, -14.154], [-7.747, 13.764, -14.092], [-0.706, 2.548, -14.014], [-1.786, 7.659, -13.99], [-7.397, 11.256, -13.694], [-0.967, 5.057, -13.632], [0.747, 7.003, -13.59], [-2.774, 10.288, -13.587], [-4.33, 8.042, -13.513], [3.611, 4.084, -13.419], [1.234, 4.484, -12.918], [-9.746, 11.923, -12.907], [-5.046, 11.639, -12.707], [1.898, 2.308, -12.293], [-3.008, 5.059, -12.162], [-5.144, 6.514, -12.02], [-8.043, 9.999, -11.663], [-4.013, 9.367, -11.595], [0.118, 6.27, -11.423], [-0.057, 1.404, -11.302], [-8.114, 14.941, -11.228], [-6.058, 9.972, -10.142], [-10.03, 10.135, -10.098], [-1.863, 6.009, -9.962], [-2.242, 9.993, -9.927], [1.964, 2.074, -9.904], [2.042, 6.006, -9.906], [-6.051, 12.044, -8.69], [-6.119, 8.042, -8.564], [-9.968, 12.06, -8.544], [-1.877, 4.023, -8.512], [-1.982, 8.008, -8.528], [1.966, 4.044, -8.446], [-4.051, 8.012, -7.155], [-4.092, 12.058, -7.14], [-7.98, 12.043, -7.13], [-3.954, 4.028, -7.134], [-12.006, 12.037, -7.124], [0.022, 4.016, -6.992], [-8.031, 10.038, -5.69], [-8.014, 14.047, -5.691], [-4.014, 6.027, -5.691], [-4.027, 10.032, -5.711], [0.005, 1.976, -5.657], [0.006, 6.059, -5.661], [-2.007, 10.033, -4.257], [-6.02, 10.033, -4.257], [2.007, 6.02, -4.257], [-2.007, 6.02, -4.257], [-6.02, 14.047, -4.257], [2.007, 2.007, -4.257], [-6.02, 8.027, -2.838], [-6.02, 12.04, -2.838], [-2.007, 4.013, -2.838], [-2.007, 8.027, -2.838], [-10.033, 12.04, -2.838], [2.007, 4.013, -2.838], [0.0, 8.027, -1.419], [-4.013, 8.027, -1.419], [4.013, 4.013, -1.419], [0.0, 4.013, -1.419], [-4.013, 12.04, -1.419], [-8.027, 12.04, -1.419], [-4.013, 6.02, 0.0], [-4.013, 10.033, 0.0], [0.0, 2.007, 0.0], [0.0, 6.02, 0.0], [-8.027, 10.033, 0.0], [-8.027, 14.047, 0.0], [2.007, 6.02, 1.419], [-2.007, 6.02, 1.419], [-6.02, 14.047, 1.419], [2.007, 2.007, 1.419], [-2.007, 10.033, 1.419], [-6.02, 10.033, 1.419], [-2.007, 4.013, 2.838], [-2.007, 8.027, 2.838], [-10.033, 12.04, 2.838], [2.007, 4.013, 2.838], [-6.02, 8.027, 2.838], [-6.02, 12.04, 2.838], [4.013, 4.013, 4.257], [0.0, 4.013, 4.257], [-4.013, 12.04, 4.257], [-8.027, 12.04, 4.257], [0.0, 8.027, 4.257], [-4.013, 8.027, 4.257], [0.004, 1.99, 5.648], [0.022, 6.034, 5.649], [-8.041, 10.035, 5.731], [-7.976, 14.038, 5.682], [-4.039, 6.031, 5.681], [-4.067, 10.031, 5.716], [-10.016, 13.949, 7.022], [-1.986, 6.073, 7.038], [2.022, 6.025, 7.068], [-6.055, 6.033, 7.123], [-6.025, 14.014, 7.209], [-6.06, 10.082, 7.219], [1.952, 3.922, 8.354], [-1.913, 4.084, 8.433], [-1.958, 8.021, 8.538], [-6.131, 8.02, 8.583], [-10.008, 12.048, 8.592], [-6.084, 12.065, 8.781], [3.897, 4.092, 9.755], [-4.049, 7.902, 9.878], [-3.848, 3.955, 9.902], [0.07, 4.022, 9.909], [-8.045, 8.143, 10.228], [-8.15, 12.03, 10.243], [-0.569, 2.0, 11.195], [0.896, 5.992, 11.212], [-4.659, 9.946, 11.224], [-3.679, 5.934, 11.363], [-7.893, 14.317, 11.339], [-8.191, 10.111, 12.039], [-2.224, 9.023, 12.196], [-3.66, 11.465, 12.798], [-8.538, 12.652, 12.78], [-10.425, 10.638, 13.015], [-6.019, 9.776, 13.041], [1.009, 1.124, 13.205], [-2.68, 6.753, 13.251], [-5.13, 7.465, 13.508], [-6.084, 12.222, 13.485], [-0.367, 5.927, 13.532], [-8.194, 14.312, 14.917], [-4.188, 10.222, 15.076], [-1.059, 3.025, 15.099], [1.722, 4.28, 15.119], [-3.231, 5.135, 15.115], [-9.142, 11.296, 15.128], [-7.218, 9.172, 15.195], [-2.159, 8.148, 15.267], [-5.166, 7.204, 16.584], [-0.143, 6.166, 16.676], [0.846, 1.184, 16.586], [-6.177, 12.262, 16.545], [-5.659, 9.748, 17.39], [-4.663, 4.679, 17.338], [0.366, 3.657, 17.382], [-10.706, 10.749, 17.36], [-7.669, 7.723, 17.345], [-2.657, 6.667, 17.419], [-1.652, 1.662, 17.409], [-8.695, 12.763, 17.287], [-8.188, 10.25, 18.069], [-3.166, 9.215, 18.087], [-2.146, 4.157, 18.067], [2.851, 3.19, 18.08], [-5.163, 11.239, 19.548], [-4.162, 6.174, 19.568], [0.874, 5.156, 19.622], [-10.174, 12.211, 19.599], [-6.181, 8.232, 19.547], [-1.175, 7.198, 19.601], [-0.16, 2.193, 19.623], [-7.211, 13.262, 19.564], [-3.175, 9.215, 21.047], [-2.161, 4.182, 21.082], [2.863, 3.181, 21.137], [-8.176, 10.221, 21.049], [-7.684, 7.728, 21.735], [-2.668, 6.695, 21.832], [-1.643, 1.666, 21.829], [-8.681, 12.723, 21.801], [-5.658, 9.721, 21.746], [-4.702, 4.706, 21.742], [0.355, 3.691, 21.872], [-10.675, 10.698, 21.862], [-6.179, 12.214, 22.533], [-5.186, 7.217, 22.512], [-0.138, 6.199, 22.592], [0.848, 1.174, 22.678]]}, "structure_relaxed_in_r2scan": {"lattice_angstrom": [[4.013, 4.013, 0.0], [-12.04, 12.04, 0.0], [2.686, -6.478, 39.723]], "species": ["Sn", "Sn", "Sn", "Sn", "Sn", "Sn", "Sn", "Sn", "Sn", "Sn", "Sn", "Sn", "Co", "Co", "Co", "Co", "Co", "Co", "Ge", "Sn", "Sn", "Co", "Sn", "Ge", "Ge", "Ge", "Ge", "Ge", "Ge", "Ge", "Ge", "Ge", "Ge", "Ge", "Ge", "Ge", "Ge", "Ge", "Ge", "Ge", "Ge", "Ge", "Ge", "Ge", "Ge", "Ge", "Ge", "Ge", "Ge", "Ge", "Ge", "Ge", "Ge", "Ge", "Ge", "Ge", "Ge", "Ge", "Ge", "Ge", "Ge", "Ge", "Ge", "Ge", "Ge", "Ge", "Ge", "Ge", "Ge", "Ge", "Ge", "Ge", "Ge", "Ge", "Ge", "Ge", "Ge", "Ge", "Ge", "Ge", "Ge", "Ge", "Ge", "Ge", "Ge", "Ge", "Ge", "Ge", "Ge", "Ge", "Ge", "Ge", "Ge", "Ge", "Ge", "Ge", "Ge", "Ge", "Ge", "Ge", "Ge", "Ge", "Ge", "Ge", "Ge", "Ge", "Ge", "Ge", "Ge", "Ge", "Ge", "Ge", "Ge", "Ge", "Ge", "Ge", "Ge", "Ge", "Ge", "Ge", "Ge", "Ge", "Ge", "Ge", "Ge", "Sn", "Co", "Co", "Co", "Co", "Sn", "Co", "Sn", "Sn", "Sn", "Sn", "Sn", "Sn", "Sn", "Sn", "Sn", "Sn", "Sn", "Sn", "Sn", "Sn", "Sn", "Co", "Co", "Co", "Co", "Co", "Co", "Co", "Co", "Sn", "Sn", "Sn", "Sn", "Sn", "Sn", "Sn", "Sn", "Sn", "Sn", "Sn", "Sn", "Sn", "Sn", "Sn", "Sn", "Co", "Co", "Co", "Co", "Co", "Co", "Co", "Co", "Sn", "Sn", "Sn", "Sn"], "cartesian_positions_angstrom": [[0.285, 5.728, -15.696], [-5.952, 11.655, -15.782], [-10.985, 12.828, -15.741], [-8.838, 10.654, -15.753], [-3.924, 9.57, -15.726], [2.319, 3.576, -15.754], [-4.92, 6.59, -15.613], [-2.723, 4.681, -15.617], [-6.703, 8.814, -14.125], [-7.866, 13.748, -13.999], [-0.88, 2.508, -13.907], [-1.794, 7.757, -13.976], [-7.433, 11.211, -13.638], [-0.818, 5.026, -13.515], [0.693, 7.238, -13.565], [-2.857, 10.318, -13.547], [-4.341, 7.991, -13.457], [3.596, 4.092, -13.324], [1.226, 4.185, -12.832], [-9.794, 11.803, -12.872], [-5.104, 11.667, -12.676], [2.092, 2.158, -12.201], [-3.001, 5.315, -12.253], [-5.264, 6.59, -11.957], [-8.042, 9.957, -11.602], [-4.029, 9.374, -11.599], [0.153, 6.229, -11.53], [0.025, 1.386, -11.266], [-8.072, 14.916, -11.095], [-6.055, 9.976, -10.114], [-9.99, 10.133, -10.009], [-1.808, 6.013, -9.997], [-2.275, 9.989, -9.87], [1.991, 2.003, -9.818], [2.054, 5.986, -9.963], [-6.044, 12.033, -8.651], [-6.096, 8.05, -8.532], [-9.978, 12.027, -8.452], [-1.901, 4.008, -8.56], [-1.974, 7.978, -8.525], [1.962, 4.04, -8.461], [-4.03, 8.003, -7.14], [-4.078, 12.064, -7.122], [-7.973, 12.041, -7.086], [-3.954, 4.012, -7.14], [-12.035, 12.036, -7.098], [0.002, 4.011, -7.024], [-8.028, 10.034, -5.673], [-8.016, 14.05, -5.675], [-4.01, 6.012, -5.692], [-4.023, 10.031, -5.709], [0.001, 1.986, -5.659], [0.003, 6.042, -5.67], [-2.007, 10.033, -4.257], [-6.02, 10.033, -4.257], [2.007, 6.02, -4.257], [-2.007, 6.02, -4.257], [-6.02, 14.047, -4.257], [2.007, 2.007, -4.257], [-6.02, 8.027, -2.838], [-6.02, 12.04, -2.838], [-2.007, 4.013, -2.838], [-2.007, 8.027, -2.838], [-10.033, 12.04, -2.838], [2.007, 4.013, -2.838], [0.0, 8.027, -1.419], [-4.013, 8.027, -1.419], [4.013, 4.013, -1.419], [0.0, 4.013, -1.419], [-4.013, 12.04, -1.419], [-8.027, 12.04, -1.419], [-4.013, 6.02, 0.0], [-4.013, 10.033, 0.0], [0.0, 2.007, 0.0], [0.0, 6.02, 0.0], [-8.027, 10.033, 0.0], [-8.027, 14.047, 0.0], [2.007, 6.02, 1.419], [-2.007, 6.02, 1.419], [-6.02, 14.047, 1.419], [2.007, 2.007, 1.419], [-2.007, 10.033, 1.419], [-6.02, 10.033, 1.419], [-2.007, 4.013, 2.838], [-2.007, 8.027, 2.838], [-10.033, 12.04, 2.838], [2.007, 4.013, 2.838], [-6.02, 8.027, 2.838], [-6.02, 12.04, 2.838], [4.013, 4.013, 4.257], [0.0, 4.013, 4.257], [-4.013, 12.04, 4.257], [-8.027, 12.04, 4.257], [0.0, 8.027, 4.257], [-4.013, 8.027, 4.257], [-0.007, 1.987, 5.648], [0.023, 6.033, 5.646], [-8.039, 10.036, 5.727], [-7.991, 14.035, 5.677], [-4.035, 6.033, 5.674], [-4.056, 10.036, 5.712], [-10.028, 13.958, 7.018], [-1.988, 6.066, 7.024], [2.016, 6.025, 7.071], [-6.042, 6.042, 7.114], [-6.034, 14.012, 7.186], [-6.05, 10.091, 7.204], [1.928, 3.922, 8.351], [-1.93, 4.088, 8.426], [-1.952, 8.024, 8.505], [-6.105, 8.04, 8.567], [-10.025, 12.035, 8.565], [-6.081, 12.074, 8.772], [3.886, 4.073, 9.733], [-4.019, 7.907, 9.856], [-3.88, 3.96, 9.888], [0.046, 4.022, 9.905], [-8.024, 8.152, 10.195], [-8.168, 11.971, 10.22], [-0.6, 1.996, 11.148], [0.886, 5.994, 11.168], [-4.616, 9.956, 11.23], [-3.588, 5.956, 11.333], [-7.941, 14.306, 11.366], [-8.209, 10.111, 12.083], [-2.18, 8.965, 12.143], [-3.671, 11.631, 12.714], [-8.6, 12.572, 12.717], [-10.452, 10.646, 13.008], [-5.99, 9.786, 13.016], [0.952, 1.121, 13.173], [-2.622, 6.735, 13.234], [-5.1, 7.461, 13.447], [-6.126, 12.224, 13.481], [-0.276, 5.961, 13.551], [-8.219, 14.28, 14.879], [-4.19, 10.27, 15.024], [-0.994, 2.951, 15.098], [1.703, 4.277, 15.169], [-3.205, 5.132, 15.094], [-9.181, 11.28, 15.11], [-7.185, 9.194, 15.172], [-2.179, 8.149, 15.253], [-5.156, 7.19, 16.552], [-0.137, 6.16, 16.704], [0.835, 1.183, 16.667], [-6.169, 12.268, 16.516], [-5.656, 9.742, 17.371], [-4.648, 4.681, 17.253], [0.367, 3.647, 17.416], [-10.693, 10.76, 17.374], [-7.669, 7.713, 17.284], [-2.637, 6.662, 17.418], [-1.662, 1.656, 17.437], [-8.681, 12.797, 17.163], [-8.178, 10.266, 18.024], [-3.162, 9.213, 18.05], [-2.146, 4.156, 18.036], [2.862, 3.185, 18.086], [-5.166, 11.231, 19.497], [-4.144, 6.156, 19.542], [0.888, 5.149, 19.627], [-10.157, 12.184, 19.6], [-6.177, 8.241, 19.491], [-1.19, 7.221, 19.595], [-0.158, 2.19, 19.637], [-7.226, 13.268, 19.529], [-3.172, 9.227, 21.035], [-2.166, 4.189, 21.085], [2.885, 3.179, 21.133], [-8.167, 10.228, 21.033], [-7.694, 7.746, 21.635], [-2.662, 6.71, 21.892], [-1.632, 1.66, 21.815], [-8.664, 12.718, 21.762], [-5.64, 9.704, 21.724], [-4.712, 4.729, 21.714], [0.354, 3.692, 21.829], [-10.64, 10.702, 21.937], [-6.162, 12.202, 22.449], [-5.193, 7.222, 22.44], [-0.134, 6.202, 22.561], [0.868, 1.182, 22.656]]}}, {"contact_face": "(110)", "contact_strains_percent": [6.0, 4.5], "area_angstrom2": 80.5, "formula": "Co22Ge75Sn39", "electron_barrier_eV": 0.64, "hole_barrier_eV": 0.01, "interface_energy_J_per_m2": 0.71, "rough_electron_barriers_at_the_semiconductors_upper_and_lower_faces_from_the_field_in_its_middle_eV": [0.79, 0.5], "k_mesh": [6, 2, 1], "largest_force_eV_per_angstrom": 0.064, "relaxation_settled": true, "thickest_mixed_layer_angstrom": 0.8, "contact_atoms": 61, "contact_atoms_over_3.6_angstrom_from_the_semiconductors": 38, "structure_from_the_learned_potential": {"lattice_angstrom": [[4.013, 4.013, 0.0], [-12.04, 8.027, 0.0], [2.829, 0.964, 36.021]], "species": ["Sn", "Sn", "Sn", "Sn", "Sn", "Sn", "Sn", "Sn", "Sn", "Co", "Co", "Co", "Co", "Co", "Co", "Ge", "Sn", "Ge", "Ge", "Ge", "Ge", "Ge", "Ge", "Ge", "Ge", "Ge", "Ge", "Ge", "Ge", "Ge", "Ge", "Ge", "Ge", "Ge", "Ge", "Ge", "Ge", "Ge", "Ge", "Ge", "Ge", "Ge", "Ge", "Ge", "Ge", "Ge", "Ge", "Ge", "Ge", "Ge", "Ge", "Ge", "Ge", "Ge", "Ge", "Ge", "Ge", "Ge", "Ge", "Ge", "Ge", "Ge", "Ge", "Ge", "Ge", "Ge", "Ge", "Ge", "Ge", "Ge", "Ge", "Ge", "Ge", "Ge", "Ge", "Ge", "Ge", "Ge", "Ge", "Ge", "Ge", "Ge", "Ge", "Ge", "Ge", "Ge", "Ge", "Ge", "Co", "Ge", "Ge", "Ge", "Sn", "Sn", "Co", "Co", "Sn", "Co", "Sn", "Sn", "Sn", "Sn", "Sn", "Sn", "Sn", "Sn", "Sn", "Sn", "Sn", "Co", "Co", "Co", "Co", "Co", "Co", "Sn", "Sn", "Sn", "Sn", "Sn", "Sn", "Sn", "Sn", "Sn", "Sn", "Sn", "Sn", "Co", "Co", "Co", "Co", "Co", "Co", "Sn", "Sn", "Sn"], "cartesian_positions_angstrom": [[-7.232, 7.269, -13.777], [-5.27, 5.004, -13.686], [-6.313, 10.338, -13.769], [3.232, 4.481, -13.596], [-2.016, 5.836, -13.396], [0.197, 3.532, -13.224], [-9.399, 9.077, -12.134], [-4.32, 8.157, -12.123], [-3.506, 3.149, -11.76], [-3.892, 5.699, -11.635], [-8.544, 6.622, -11.699], [-6.842, 9.017, -11.678], [0.198, 1.45, -11.452], [-1.908, 7.71, -11.273], [2.157, 3.592, -11.205], [-7.664, 11.142, -11.032], [-6.248, 6.245, -10.522], [-1.679, 1.956, -10.219], [-2.39, 5.849, -9.968], [-5.659, 10.105, -9.783], [1.42, 1.994, -9.638], [-2.001, 8.009, -8.75], [1.962, 4.133, -8.563], [-1.93, 3.89, -8.594], [-6.007, 8.028, -8.511], [-10.001, 8.056, -8.348], [-4.022, 3.99, -7.244], [-3.942, 7.988, -7.18], [-0.012, 4.068, -7.089], [3.968, 3.999, -7.078], [-7.963, 8.058, -7.025], [-0.002, 2.024, -5.686], [-8.012, 5.981, -5.697], [-8.031, 10.054, -5.635], [-0.012, 6.076, -5.686], [-4.001, 5.984, -5.732], [-6.02, 10.033, -4.257], [-2.007, 6.02, -4.257], [-6.02, 6.02, -4.257], [2.007, 2.007, -4.257], [-2.007, 2.007, -4.257], [-10.033, 8.027, -2.838], [-2.007, 8.027, -2.838], [-6.02, 8.027, -2.838], [2.007, 4.013, -2.838], [-2.007, 4.013, -2.838], [-4.013, 8.027, -1.419], [0.0, 4.013, -1.419], [-4.013, 4.013, -1.419], [-8.027, 8.027, -1.419], [4.013, 4.013, -1.419], [-8.027, 6.02, 0.0], [0.0, 6.02, 0.0], [-4.013, 6.02, 0.0], [-8.027, 10.033, 0.0], [0.0, 2.007, 0.0], [-2.007, 6.02, 1.419], [2.007, 2.007, 1.419], [-2.007, 2.007, 1.419], [-6.02, 6.02, 1.419], [-6.02, 10.033, 1.419], [-2.007, 8.027, 2.838], [2.007, 4.013, 2.838], [-2.007, 4.013, 2.838], [-6.02, 8.027, 2.838], [-10.033, 8.027, 2.838], [0.0, 4.013, 4.257], [-8.027, 8.027, 4.257], [4.013, 4.013, 4.257], [-4.013, 4.013, 4.257], [-4.013, 8.027, 4.257], [-0.003, 6.024, 5.678], [-8.06, 10.026, 5.712], [0.044, 2.01, 5.669], [-4.047, 6.034, 5.661], [-8.011, 5.996, 5.723], [-1.958, 2.085, 7.047], [-2.05, 6.112, 7.058], [-6.045, 9.899, 7.121], [-5.989, 5.963, 7.166], [1.98, 2.012, 7.206], [-2.258, 4.105, 8.48], [-10.022, 7.877, 8.541], [1.876, 4.168, 8.572], [-5.992, 7.918, 8.654], [-5.786, 3.981, 8.654], [-0.265, 5.268, 9.629], [-0.046, 0.118, 9.963], [-3.872, 3.631, 10.046], [-8.004, 7.429, 10.105], [-3.923, 8.048, 10.094], [-3.002, 5.687, 10.864], [-9.188, 9.775, 10.964], [-2.016, 2.27, 11.281], [-8.02, 5.739, 11.715], [-0.788, 6.097, 11.82], [-5.566, 4.643, 11.866], [0.467, 1.296, 11.886], [-6.451, 10.657, 12.135], [0.278, 3.82, 12.377], [-4.465, 8.2, 13.731], [-7.609, 7.255, 13.766], [-2.338, 5.896, 13.834], [3.062, 4.52, 13.936], [-9.938, 9.431, 13.947], [-3.352, 2.813, 13.995], [-6.741, 10.331, 15.16], [-5.433, 5.11, 15.093], [-0.151, 3.668, 15.333], [0.5, 1.119, 16.094], [-6.021, 7.73, 15.84], [-0.714, 6.23, 16.118], [2.735, 2.899, 16.006], [-8.069, 5.744, 15.994], [-2.865, 4.452, 15.962], [-2.116, 1.614, 16.744], [-8.766, 8.33, 16.647], [-3.374, 7.082, 16.585], [1.028, 2.567, 18.229], [-5.633, 9.293, 18.067], [-4.296, 3.889, 18.119], [-7.89, 11.514, 18.17], [-6.481, 6.18, 18.05], [-1.23, 4.729, 18.206], [-8.721, 8.408, 19.607], [-3.396, 7.061, 19.512], [-2.124, 1.619, 19.741], [2.579, 2.992, 20.34], [-8.046, 5.755, 20.16], [-2.759, 4.278, 20.338], [0.426, 1.04, 20.438], [-5.997, 7.73, 20.143], [-0.718, 6.311, 20.279], [-0.146, 3.653, 21.255], [-6.745, 10.446, 20.98], [-5.375, 5.008, 20.925]]}, "structure_relaxed_in_r2scan": {"lattice_angstrom": [[4.013, 4.013, 0.0], [-12.04, 8.027, 0.0], [2.839, 0.921, 35.897]], "species": ["Sn", "Sn", "Sn", "Sn", "Sn", "Sn", "Sn", "Sn", "Sn", "Co", "Co", "Co", "Co", "Co", "Co", "Ge", "Sn", "Ge", "Ge", "Ge", "Ge", "Ge", "Ge", "Ge", "Ge", "Ge", "Ge", "Ge", "Ge", "Ge", "Ge", "Ge", "Ge", "Ge", "Ge", "Ge", "Ge", "Ge", "Ge", "Ge", "Ge", "Ge", "Ge", "Ge", "Ge", "Ge", "Ge", "Ge", "Ge", "Ge", "Ge", "Ge", "Ge", "Ge", "Ge", "Ge", "Ge", "Ge", "Ge", "Ge", "Ge", "Ge", "Ge", "Ge", "Ge", "Ge", "Ge", "Ge", "Ge", "Ge", "Ge", "Ge", "Ge", "Ge", "Ge", "Ge", "Ge", "Ge", "Ge", "Ge", "Ge", "Ge", "Ge", "Ge", "Ge", "Ge", "Ge", "Ge", "Co", "Ge", "Ge", "Ge", "Sn", "Sn", "Co", "Co", "Sn", "Co", "Sn", "Sn", "Sn", "Sn", "Sn", "Sn", "Sn", "Sn", "Sn", "Sn", "Sn", "Co", "Co", "Co", "Co", "Co", "Co", "Sn", "Sn", "Sn", "Sn", "Sn", "Sn", "Sn", "Sn", "Sn", "Sn", "Sn", "Sn", "Co", "Co", "Co", "Co", "Co", "Co", "Sn", "Sn", "Sn"], "cartesian_positions_angstrom": [[-7.218, 7.268, -13.762], [-5.275, 4.992, -13.641], [-6.146, 10.232, -13.7], [3.057, 4.663, -13.54], [-2.001, 5.818, -13.342], [0.159, 3.582, -13.181], [-9.423, 9.051, -12.102], [-4.318, 8.134, -12.098], [-3.497, 3.163, -11.715], [-3.901, 5.701, -11.608], [-8.49, 6.593, -11.689], [-6.892, 9.041, -11.633], [0.18, 1.492, -11.483], [-1.897, 7.713, -11.252], [2.088, 3.681, -11.145], [-7.731, 11.182, -11.123], [-6.238, 6.232, -10.468], [-1.661, 1.979, -10.156], [-2.418, 5.858, -9.943], [-5.692, 10.136, -9.812], [1.378, 1.999, -9.646], [-1.998, 8.032, -8.714], [1.978, 4.14, -8.546], [-1.925, 3.912, -8.542], [-6.014, 8.063, -8.504], [-10.022, 8.06, -8.352], [-4.019, 3.979, -7.21], [-3.953, 7.987, -7.165], [0.005, 4.039, -7.066], [3.965, 3.984, -7.061], [-7.976, 8.046, -7.029], [-0.003, 2.005, -5.674], [-8.014, 5.981, -5.693], [-8.033, 10.036, -5.631], [-0.009, 6.055, -5.677], [-4.003, 5.984, -5.718], [-6.02, 10.033, -4.257], [-2.007, 6.02, -4.257], [-6.02, 6.02, -4.257], [2.007, 2.007, -4.257], [-2.007, 2.007, -4.257], [-10.033, 8.027, -2.838], [-2.007, 8.027, -2.838], [-6.02, 8.027, -2.838], [2.007, 4.013, -2.838], [-2.007, 4.013, -2.838], [-4.013, 8.027, -1.419], [0.0, 4.013, -1.419], [-4.013, 4.013, -1.419], [-8.027, 8.027, -1.419], [4.013, 4.013, -1.419], [-8.027, 6.02, 0.0], [0.0, 6.02, 0.0], [-4.013, 6.02, 0.0], [-8.027, 10.033, 0.0], [0.0, 2.007, 0.0], [-2.007, 6.02, 1.419], [2.007, 2.007, 1.419], [-2.007, 2.007, 1.419], [-6.02, 6.02, 1.419], [-6.02, 10.033, 1.419], [-2.007, 8.027, 2.838], [2.007, 4.013, 2.838], [-2.007, 4.013, 2.838], [-6.02, 8.027, 2.838], [-10.033, 8.027, 2.838], [0.0, 4.013, 4.257], [-8.027, 8.027, 4.257], [4.013, 4.013, 4.257], [-4.013, 4.013, 4.257], [-4.013, 8.027, 4.257], [-0.012, 6.023, 5.671], [-8.057, 10.034, 5.713], [0.037, 2.015, 5.663], [-4.034, 6.037, 5.665], [-8.002, 5.998, 5.707], [-1.971, 2.088, 7.03], [-2.033, 6.089, 7.076], [-6.024, 9.914, 7.104], [-5.988, 5.965, 7.154], [1.975, 2.021, 7.19], [-2.228, 4.078, 8.506], [-10.017, 7.897, 8.52], [1.913, 4.174, 8.549], [-5.992, 7.943, 8.643], [-5.743, 3.99, 8.636], [-0.19, 5.203, 9.667], [-0.016, 0.084, 9.951], [-3.886, 3.663, 10.093], [-7.998, 7.437, 10.104], [-3.895, 8.07, 10.052], [-3.019, 5.703, 10.844], [-9.27, 9.764, 10.906], [-2.007, 2.331, 11.284], [-8.059, 5.734, 11.673], [-0.853, 6.11, 11.773], [-5.602, 4.68, 11.925], [0.434, 1.29, 11.876], [-6.485, 10.664, 12.119], [0.286, 3.838, 12.412], [-4.47, 8.201, 13.716], [-7.623, 7.235, 13.732], [-2.31, 5.936, 13.846], [3.079, 4.452, 13.897], [-9.947, 9.391, 13.918], [-3.363, 2.807, 13.974], [-6.744, 10.32, 15.136], [-5.43, 5.136, 15.069], [-0.142, 3.651, 15.321], [0.497, 1.123, 16.047], [-6.05, 7.736, 15.776], [-0.715, 6.197, 16.093], [2.731, 2.867, 15.956], [-8.054, 5.725, 15.974], [-2.886, 4.452, 15.899], [-2.103, 1.561, 16.685], [-8.752, 8.313, 16.614], [-3.366, 7.105, 16.543], [1.034, 2.531, 18.199], [-5.634, 9.319, 18.012], [-4.28, 3.862, 18.064], [-7.853, 11.493, 18.088], [-6.482, 6.178, 18.032], [-1.219, 4.696, 18.166], [-8.689, 8.42, 19.578], [-3.432, 6.982, 19.489], [-2.117, 1.572, 19.693], [2.67, 2.942, 20.245], [-8.098, 5.798, 20.137], [-2.746, 4.209, 20.277], [0.399, 1.006, 20.401], [-6.053, 7.807, 20.069], [-0.659, 6.23, 20.26], [-0.189, 3.66, 21.171], [-6.719, 10.45, 20.931], [-5.376, 4.893, 20.802]]}}], "notes_on_the_results": {"notes": ["at hole barriers under 0.02 eV the Fermi level is inside r²SCAN's own valence band, whose holes may hold the barrier up"]}, "run_times": ["structure search with the learned potential PET-MAD, 4 runs (136 to 183 atoms): 422 to 846 s each on 16 vCPUs (AMD EPYC, Intel Xeon).", "r²SCAN relaxation in our DFT code, 2 runs (136 to 148 atoms): 195 to 266 s each on 16 vCPUs (AMD EPYC).", "r²SCAN single point in our DFT code (148 atoms): 821 s on 60 vCPUs (Intel Xeon).", "r²SCAN relaxation in our DFT code, 2 runs (183 atoms): 137 to 264 s each on 60 vCPUs (Intel Xeon).", "r²SCAN single point in our DFT code, 2 runs (183 atoms): 154 to 410 s each on 60 vCPUs (AMD EPYC, Intel Xeon).", "r²SCAN single point in our DFT code (136 atoms): 300 s on 16 vCPUs (AMD EPYC)."]}